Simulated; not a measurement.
{"formula": "YNiRu2C", "space_group": "P4/mmm", "property": "orbital make-up of the electronic states", "method": {"name": "r²SCAN, with Löwdin's projections of the states", "program": "our DFT code", "known_error": "In our tests on 61 crystals, our DFT code and VASP agreed within 0.05 eV on a centre and 1 point on a share nine times in ten, but another choice of orbitals often changes a share by 10 to 60% of itself, and typically moves a centre by 0.1 eV, or by 0.3 for an early metal's d and 0.7 for a metal's p."}, "notes": ["Our DFT code projects the states on free atoms' orbitals, made orthogonal by Löwdin's method, and our own script averages over energy, so counts and shares are approximate.", "A shell's centre is the mean energy of the middle 80% of its filled states, over all its element's atoms, and its marks are the means around their 10% and 90% points. Its count includes its share of the bonds, so a formally empty shell has one too.", "Energies are from the Fermi level, and states are counted down to −12 eV, or −17 for Y 4d and C 2p. A shell may have gaps between its marks, so its centre is a mean and needn't be a level. Weight in a distant band can pull a mark far out, and the centre too.", "Densities of states are of both spins, and are converged to about 5%, except beside narrow peaks and in dips. Those at the Fermi level are averaged over about 0.1 eV, so beside a steep edge they take in its tail.", "The rest of the states lies in shells that aren't named, such as most elements' outer s, or in no orbital, as between the atoms. Most metals' empty p shells aren't projected on, so their neighbours' counts and shares take in part of that weight.", "The d shell of Y is wide enough to take in part of the neighbours' states, so its weight in the filled states and at the Fermi level can be too high.", "The remaining notes are on the crystal's structure and ground state.", "r²SCAN can give a metal moments that are too large, or that the real one lacks, and can choose the wrong order."], "structure": {"cell": {"a": 4.153, "c": 3.929}, "sites": [["Y", "1a", 0, 0, 0], ["Ni", "1c", 0.5, 0.5, 0], ["Ru", "2e", 0, 0.5, 0.5], ["C", "1d", 0.5, 0.5, 0.5]], "relaxed_in": "r²SCAN", "starting_structure": "a calculated one from the Alexandria database"}, "values": {"filled_shells": {"Y 4d": {"electrons_per_atom": 2.1, "centre_eV": -2.71, "lower_mark_eV": -5.1, "upper_mark_eV": -1.0}, "Ni 3d": {"electrons_per_atom": 8.7, "centre_eV": -2.3, "lower_mark_eV": -4.1, "upper_mark_eV": -1.0}, "Ru 4d": {"electrons_per_atom": 7.2, "centre_eV": -2.43, "lower_mark_eV": -5.2, "upper_mark_eV": -0.8}, "C 2p": {"electrons_per_atom": 3.3, "centre_eV": -5.48, "lower_mark_eV": -7.0, "upper_mark_eV": -2.6}}, "states_at_the_fermi_level_per_eV_per_atom": 0.32, "mean_states_per_eV_per_atom_in_ranges_from_the_fermi_level": {"−1.5 to 0 eV": 0.97, "−0.3 to 0 eV": 0.27, "0 to 0.3 eV": 0.56, "0 to 1.5 eV": 0.4}, "shares_at_the_fermi_level_percent": {"Ru 4d": 61, "Ni 3d": 23, "C 2p": 5, "Y 4d": 3, "the rest": 7}, "states_at_the_fermi_level_per_eV_per_atom_of_its_element": {"Y 4d": 0.049, "Ni 3d": 0.37, "Ru 4d": 0.48, "C 2p": 0.087}}, "ground_state": {"method": "r²SCAN", "program": "our DFT code", "energy_above_hull_meV_per_atom": 72, "magnetic_order": "ferromagnetic"}, "notes_on_the_results": {"notes": ["Within 1.5 eV of the Fermi level the density of states, per eV and atom and averaged over about 0.1 eV, is highest (1.75) at −1.25 eV. Within 1.5 eV of the Fermi level it is lowest (0.22) at +0.65 eV."]}, "run_times": {"this_property": ["Our DFT code, r²SCAN single point with density of states (5 atoms, 9×9×9 k-mesh, 4,352-point k-mesh for the density of states, spin-polarised): 16 s on 16 vCPUs (AMD EPYC)."]}}